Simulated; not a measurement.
{"material": "amorphous SiO₂/largely crystalline HfO₂ with an oxide layer of Ti, at 3.6×10¹⁴ cations/cm²", "family": "thinner and thicker dipole layers between amorphous silica and largely crystalline hafnia", "design": {"dopant": "Ti", "codopant": null, "share": 50, "cations": 4}, "added_cations_1e14_per_cm2": {"Ti": 3.63}, "method": "Learned potentials made this structure. NEP89 quenched the two films, and PET-MAD relaxed them, and then, with every mass set to 25 u, melted the middle of the stack at 5000 K, held it at 3200 K for 4.5 ps, cooled it to 1400 K in 9 ps and then to 100 K, and relaxed it. r²SCAN at 500 eV (PAW, Γ point, dipole correction) then relaxed it for up to 12 steps, towards 0.12 eV/Å. Atoms tagged 0 stayed where the potentials put them, and those tagged 2 moved as one body. The undoped stacks' and crystalline oxides' values were calculated beforehand in the DFT code, with the same PAW files. A threshold shift is the vacuum step of a blank, which is the same stack with a layer of HfO₂, less this stack's. The blank's layer has as many cations as this one. What HSE06 adds to the blank is taken from a blank with eight. No cell was tested for whether bonds still join the silica to the hafnia.", "check_against_measurements": "At this dose the method failed its check. With La, Al and Y, mean shifts from the blank were 0.165 V off, where predicting no shift gives 0.166, though the three came out in the measured order. From the stack with no layer, which wasn't the check's zero, they were 0.05 V off. The measured values were interpolated or scaled from other doses, and the other elements and quantities are unchecked at this one. Measured with Ti alone, in other stacks: about +0.25 V for 1 nm of its oxide (Maeng et al., Applied Physics Letters 96, 082905, 2010).", "limits": "There is no silicon channel, gate metal or fixed charge, and the layer was put at the interface by hand. The potentials have no explicit long-range electrostatics. PET-MAD's energies favour large dipoles more than r²SCAN's do, so it probably exaggerates differences between layers. The slab's free faces can set its gap. The melt's height is fixed by an assumed volume for each oxide, which the added thickness mostly repeats.", "note": "This is one small glass. Its step scatters from glass to glass by 0.6 to 1.2 V, depending on the layer, so only the mean of many is a prediction. A state's shares are as the DFT code divides it among the atoms, and another division would give other shares.", "zero_of_the_shifts": "The blank only adds HfO₂ to HfO₂, which should shift nothing, yet its vacuum step lies 0.21 ± 0.05 V from that of the stack with no layer, for an unknown cause. So the zero of these shifts is unsure by about that much, and those from the blank were mostly more negative than the measured ones. This layer's mean shift is negative from the blank and positive from the stack with no layer, so the calculation doesn't show which way it moves a threshold.", "threshold_shift_of_all_cells_V": {"mean": -0.083, "standard_error": 0.065, "cells": 126, "mean_from_the_stack_with_no_layer": 0.122}, "r2SCAN": {"vacuum_step_hafnia_less_silica_eV": -1.123, "slab_gap_eV": 2.847, "highest_filled_state_shares": {"O": 0.96, "Si": 0.0, "Hf": 0.04, "Ti": 0.0}, "lowest_empty_state_shares": {"O": 0.2, "Si": 0.01, "Hf": 0.02, "Ti": 0.77}, "threshold_shift_V": -0.29, "largest_force_left_eV_per_angstrom": 0.102, "dopants": {"Ti": {"effective_coordination_number": 4.5, "oxygen_bond_angstrom": 1.872, "share_of_its_oxygens_on_Si": 0.2, "share_of_its_oxygens_on_Hf": 0.73}}, "Si_O_Si_bridges": 44, "oxygens_on_one_Si": 8, "O_O_bonds": 0}, "structure_from_the_learned_potentials": {"cell_angstrom": [10.5, 10.5, 28.0], "elements": "O O O O O Si Si Si Si O Si Si O O O O O O O O Si Si O O Si Si O O O O Si O O Si Si O O Si O O Si Si Si Si O Si O O O O O O Si Si O O O Si O O O O O Si O O O O O Si O O Hf O Hf Hf Hf Hf O O O O O O O O O O O Hf O O O O O O O O O O O O O O Hf Hf Hf O O O O O Hf Hf Hf O O O O O Hf Hf Hf Hf Hf Hf O Hf O Hf Hf O O O O O Hf Hf O O Hf O O O Ti O O O Ti O O O O Ti O Ti", "tags": "011010011110010011100101011000111100001111111011100001110000000000111001221111211121211221222121121212211212212121211212122122221122111121222112111111111111", "positions_angstrom": [[1.5, 6.109, 8.748], [8.174, 1.617, 12.229], [0.124, 7.674, 12.899], [9.453, 1.032, 5.421], [2.152, 4.464, 16.262], [4.208, 8.184, 6.426], [9.647, 2.476, 6.216], [9.554, 8.031, 11.712], [0.658, 6.594, 14.015], [1.197, 0.426, 12.564], [7.964, 4.818, 9.623], [3.072, 6.487, 8.615], [7.533, 4.379, 8.118], [1.277, 2.669, 14.494], [8.498, 3.562, 5.803], [2.8, 2.696, 7.74], [4.036, 9.573, 10.785], [9.494, 5.392, 9.491], [5.664, 7.689, 11.616], [9.347, 2.106, 7.779], [7.524, 4.675, 6.531], [1.729, 3.678, 13.293], [7.769, 8.031, 7.86], [2.102, 1.327, 9.994], [6.704, 9.218, 7.89], [10.48, 6.626, 9.076], [8.291, 7.053, 11.9], [3.265, 4.152, 5.656], [8.193, 6.123, 6.147], [9.105, 8.671, 5.62], [2.004, 1.473, 11.605], [5.692, 2.827, 12.252], [9.053, 0.638, 9.93], [7.307, 3.031, 12.262], [9.963, 10.041, 5.933], [0.976, 9.902, 5.413], [5.645, 8.907, 6.705], [2.952, 1.328, 8.605], [6.507, 0.342, 10.829], [1.373, 2.961, 11.881], [6.8, 6.542, 11.545], [4.144, 7.988, 11.134], [8.117, 0.354, 11.224], [4.389, 2.459, 13.149], [9.285, 3.673, 15.796], [2.338, 2.895, 6.184], [7.617, 3.433, 13.841], [3.632, 6.858, 10.105], [6.892, 5.969, 10.036], [3.351, 7.867, 7.779], [0.69, 3.065, 6.052], [9.98, 10.101, 7.555], [4.397, 5.188, 6.294], [5.218, 10.316, 9.973], [5.861, 9.042, 9.222], [3.531, 1.469, 12.186], [5.934, 4.643, 6.091], [2.359, 10.478, 6.028], [3.961, 5.355, 7.863], [3.424, 9.337, 5.606], [2.252, 0.192, 7.66], [2.692, 1.472, 5.434], [4.458, 0.77, 8.869], [8.807, 7.499, 6.753], [10.143, 7.243, 7.616], [4.354, 6.725, 5.679], [10.31, 7.745, 10.278], [1.045, 5.142, 13.343], [7.845, 3.741, 10.863], [9.003, 0.622, 8.336], [7.481, 0.161, 7.907], [3.172, 7.981, 12.438], [3.927, 5.023, 22.158], [5.077, 3.272, 22.583], [7.242, 8.592, 18.243], [0.48, 3.068, 16.61], [2.313, 5.028, 18.333], [4.64, 0.219, 15.92], [10.327, 3.281, 22.587], [1.73, 1.278, 16.687], [6.731, 3.093, 18.892], [8.712, 10.029, 17.833], [2.635, 3.279, 22.534], [10.082, 6.393, 15.173], [5.397, 5.023, 20.769], [4.202, 4.4, 18.26], [1.916, 6.886, 18.995], [5.396, 8.524, 20.766], [10.323, 10.28, 22.582], [6.38, 5.61, 14.636], [7.881, 10.279, 22.532], [7.923, 8.528, 20.575], [5.398, 1.526, 20.764], [7.367, 7.35, 14.813], [2.632, 10.276, 22.529], [6.27, 9.437, 16.522], [0.478, 9.511, 15.682], [2.676, 1.531, 20.574], [9.96, 1.292, 15.508], [2.674, 8.53, 20.57], [3.384, 3.784, 13.374], [5.074, 10.275, 22.579], [5.072, 6.773, 22.581], [6.567, 10.42, 19.013], [5.645, 3.596, 17.262], [1.262, 10.281, 21.056], [2.815, 1.295, 18.438], [7.925, 5.027, 20.577], [10.323, 6.777, 22.583], [4.661, 6.809, 14.572], [7.88, 6.782, 22.532], [3.431, 6.674, 17.071], [6.516, 3.275, 21.057], [0.042, 10.487, 17.331], [1.265, 3.282, 21.058], [4.473, 1.778, 17.288], [2.998, 9.935, 14.943], [7.927, 1.53, 20.576], [7.738, 0.262, 14.566], [7.884, 3.279, 22.534], [1.211, 0.492, 14.585], [3.925, 8.524, 22.155], [9.175, 8.528, 22.16], [7.876, 1.433, 18.465], [6.511, 6.775, 21.058], [9.178, 5.027, 22.161], [2.631, 6.78, 22.525], [3.93, 1.525, 22.158], [7.128, 4.986, 16.474], [9.107, 5.648, 16.711], [6.513, 10.276, 21.057], [0.146, 8.53, 20.77], [4.726, 1.697, 14.539], [1.746, 3.051, 18.728], [1.352, 10.38, 18.9], [4.849, 4.518, 15.515], [9.179, 1.53, 22.161], [3.673, 8.043, 18.631], [0.148, 1.534, 20.77], [2.676, 5.025, 20.572], [1.26, 6.779, 21.054], [8.826, 9.511, 11.852], [9.8, 1.887, 17.976], [0.146, 5.029, 20.768], [3.356, 5.679, 15.591], [2.127, 7.048, 14.666], [8.529, 7.206, 17.78], [3.714, 9.814, 17.727], [8.276, 2.059, 15.09], [6.45, 5.431, 12.651], [0.134, 4.843, 17.713], [7.158, 2.007, 16.548], [5.599, 7.44, 18.642], [6.957, 9.146, 14.823], [5.26, 9.361, 14.19], [3.614, 8.271, 14.112]]}, "structure_after_r2SCAN": {"cell_angstrom": [10.5, 10.5, 28.0], "elements": "O O O O O Si Si Si Si O Si Si O O O O O O O O Si Si O O Si Si O O O O Si O O Si Si O O Si O O Si Si Si Si O Si O O O O O O Si Si O O O Si O O O O O Si O O O O O Si O O Hf O Hf Hf Hf Hf O O O O O O O O O O O Hf O O O O O O O O O O O O O O Hf Hf Hf O O O O O Hf Hf Hf O O O O O Hf Hf Hf Hf Hf Hf O Hf O Hf Hf O O O O O Hf Hf O O Hf O O O Ti O O O Ti O O O O Ti O Ti", "tags": "011010011110010011100101011000111100001111111011100001110000000000111001221111211121211221222121121212211212212121211212122122221122111121222112111111111111", "positions_angstrom": [[1.5, 6.109, 8.748], [8.202, 1.595, 12.143], [0.144, 7.829, 12.833], [9.453, 1.032, 5.421], [2.061, 4.839, 16.202], [4.208, 8.184, 6.426], [9.647, 2.476, 6.216], [9.537, 8.048, 11.668], [0.709, 6.803, 13.964], [1.166, 0.625, 12.552], [7.97, 4.838, 9.61], [3.072, 6.487, 8.615], [7.533, 4.379, 8.118], [1.313, 2.952, 14.435], [8.498, 3.562, 5.803], [2.8, 2.696, 7.74], [4.033, 9.584, 10.768], [9.493, 5.41, 9.473], [5.688, 7.735, 11.583], [9.347, 2.106, 7.779], [7.524, 4.675, 6.531], [1.823, 3.898, 13.208], [7.769, 8.031, 7.86], [2.104, 1.384, 9.986], [6.704, 9.218, 7.89], [10.486, 6.635, 9.07], [8.326, 7.007, 11.866], [3.265, 4.152, 5.656], [8.193, 6.123, 6.147], [9.105, 8.671, 5.62], [2.008, 1.627, 11.584], [5.746, 2.866, 12.163], [9.087, 0.598, 9.916], [7.362, 2.999, 12.18], [9.963, 10.041, 5.933], [0.976, 9.902, 5.413], [5.645, 8.907, 6.705], [2.952, 1.328, 8.605], [6.503, 0.358, 10.783], [1.432, 3.147, 11.815], [6.804, 6.56, 11.548], [4.151, 8.0, 11.124], [8.105, 0.333, 11.172], [4.429, 2.596, 13.073], [9.208, 3.972, 15.754], [2.338, 2.895, 6.184], [7.726, 3.455, 13.704], [3.636, 6.862, 10.105], [6.867, 5.951, 10.05], [3.351, 7.867, 7.779], [0.69, 3.065, 6.052], [9.98, 10.101, 7.555], [4.397, 5.188, 6.294], [5.214, 10.314, 9.955], [5.859, 9.034, 9.215], [3.532, 1.574, 12.177], [5.934, 4.643, 6.091], [2.359, 10.478, 6.028], [3.961, 5.355, 7.863], [3.424, 9.337, 5.606], [2.252, 0.192, 7.66], [2.692, 1.472, 5.434], [4.458, 0.77, 8.869], [8.807, 7.499, 6.753], [10.143, 7.243, 7.616], [4.354, 6.725, 5.679], [10.297, 7.77, 10.24], [1.203, 5.391, 13.279], [7.896, 3.747, 10.821], [9.003, 0.622, 8.336], [7.481, 0.161, 7.907], [3.193, 8.021, 12.432], [3.763, 5.419, 22.068], [4.913, 3.668, 22.493], [7.196, 8.926, 18.212], [0.431, 3.402, 16.541], [2.179, 5.406, 18.279], [4.638, 0.5, 15.928], [10.163, 3.678, 22.497], [1.677, 1.615, 16.636], [6.624, 3.467, 18.813], [8.661, 10.369, 17.884], [2.471, 3.676, 22.444], [10.098, 6.575, 15.08], [5.234, 5.419, 20.679], [4.041, 4.608, 18.192], [1.787, 7.275, 18.92], [5.233, 8.921, 20.677], [10.16, 10.677, 22.492], [6.272, 6.003, 14.651], [7.718, 10.675, 22.443], [7.76, 8.925, 20.485], [5.234, 1.922, 20.674], [7.402, 7.65, 14.726], [2.468, 10.673, 22.44], [6.226, 9.696, 16.454], [0.441, 9.818, 15.658], [2.512, 1.928, 20.485], [9.961, 1.597, 15.454], [2.511, 8.926, 20.48], [3.472, 3.942, 13.231], [4.91, 10.672, 22.49], [4.908, 7.17, 22.492], [6.441, 10.785, 18.917], [5.521, 3.884, 17.188], [1.099, 10.678, 20.967], [2.718, 1.696, 18.376], [7.762, 5.424, 20.488], [10.159, 7.174, 22.493], [4.635, 7.225, 14.698], [7.716, 7.178, 22.443], [3.41, 6.97, 17.146], [6.352, 3.672, 20.967], [-0.044, 10.832, 17.278], [1.102, 3.678, 20.969], [4.402, 2.065, 17.229], [2.994, 10.234, 14.918], [7.763, 1.927, 20.486], [7.757, 0.502, 14.579], [7.72, 3.675, 22.444], [1.195, 0.776, 14.565], [3.761, 8.921, 22.066], [9.011, 8.924, 22.071], [7.776, 1.787, 18.4], [6.348, 7.171, 20.968], [9.014, 5.424, 22.072], [2.467, 7.176, 22.436], [3.766, 1.921, 22.068], [7.052, 5.296, 16.393], [9.038, 5.974, 16.619], [6.35, 10.673, 20.967], [-0.017, 8.926, 20.681], [4.765, 1.942, 14.512], [1.6, 3.409, 18.633], [1.271, 10.772, 18.835], [4.737, 4.858, 15.469], [9.015, 1.927, 22.072], [3.62, 8.392, 18.652], [-0.016, 1.93, 20.681], [2.512, 5.421, 20.483], [1.097, 7.175, 20.964], [8.744, 9.482, 11.816], [9.696, 2.233, 17.878], [-0.018, 5.426, 20.679], [3.293, 6.049, 15.623], [2.101, 7.372, 14.674], [8.472, 7.564, 17.646], [3.671, 10.102, 17.698], [8.265, 2.341, 15.096], [6.402, 5.544, 12.729], [0.048, 5.199, 17.649], [7.04, 2.298, 16.5], [5.589, 7.74, 18.669], [6.931, 9.428, 14.744], [5.245, 9.662, 14.071], [3.602, 8.615, 14.053]]}, "run_times": ["melt and quench of 2 cells with the learned potential PET-MAD, 64 runs (156 atoms): 2,020 to 5,730 s each on 4 vCPUs (AMD EPYC, Intel Xeon).", "r²SCAN relaxation, 128 runs (156 atoms): 102 to 724 s each on 16 vCPUs (AMD EPYC, Intel Xeon).", "HSE06 single point, 4 runs (156 atoms): 364 to 575 s each on 16 vCPUs (AMD EPYC)."]}